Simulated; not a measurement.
{"formula": "Sc6Mg2C", "space_group": "Fm-3m", "property": "electric field gradients and quadrupole couplings", "method": {"name": "r²SCAN", "program": "dft", "known_error": "In our tests on 74 crystals, none a known magnet or with a U, 83 quadrupole couplings lay typically 10% from the measured ones, but small ones can be far off, and in four salts with nearly degenerate d orbitals Fe's Mössbauer splittings were mostly 1.6 to 3 times too large."}, "notes": ["The gradients are for atoms at rest. Vzz is the tensor's principal value of largest size. A coupling is the size of eQVzz/h, for the isotope's tabulated quadrupole moment Q (Stone, IAEA, INDC(NDS)-0833, 2021).", "The gradients are those of the magnetic state, whose order, uneven filling of the orbitals or slight distortion can give a site a gradient or an asymmetry that the structure's symmetry forbids. Where it makes a site's atoms differ, the largest is given. An NQR line leaves out the hyperfine field of that order, which would split it."], "caution": "The crystal's structure or ground state is in some doubt; see the notes after the results.", "structure": {"cell": {"a": 9.241}, "sites": [["Sc", "24e", 0.2436, 0, 0], ["Mg", "8c", 0.25, 0.25, 0.25], ["C", "4a", 0, 0, 0]], "relaxed_in": "r²SCAN", "starting_structure": "a calculated one from the Alexandria database"}, "values": {"sites": {"Sc": {"Vzz_1e21_V_per_m2": -4.42, "asymmetry": 0.0, "Vzz_axis": "along ⟨100⟩ (towards a neighbouring C)", "isotope": "45Sc", "quadrupole_coupling_size_MHz": 23.5, "highest_NQR_line_MHz": 5.04}, "Mg": {"Vzz_1e21_V_per_m2": 0.0}, "C": {"Vzz_1e21_V_per_m2": 0.0}}}, "ground_state": {"method": "r²SCAN", "program": "dft", "energy_above_hull_meV_per_atom": 0, "magnetic_order": "ferromagnetic", "kind_of_order_is_decided_in_this_method": false}, "notes_on_the_results": {"notes": ["Among the atoms of Sc, Vzz lies along 3 different directions.", "The remaining notes are on the crystal's structure and ground state.", "The magnetic order is undecided, since a rougher run with opposed spins, which are slight within the atomic spheres, ended near or below parallel spins and wasn't followed up. DFT often gives a metal weak moments that the real one lacks, so this one's may not be real."]}, "run_times": {"this_property": ["r²SCAN single point with electric field gradients, 2 runs (9 atoms, spin-polarised): 16 s (1,024 k-points) and 19 s (2,000 k-points) on 16 vCPUs (AMD EPYC)."]}}